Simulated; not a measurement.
{"formula": "SrGa2Te4", "space_group": "Cccm", "property": "relaxed structure and formation energy", "method": {"name": "r²SCAN+rVV10", "program": "dft", "known_error": "On compounds with a large volume per atom in our tests, it missed measured formation enthalpies by 0.06 eV per atom and volumes by 1.7% on average. Its competing phases and elements may have used any of our builds. Put on one zero, their energies agreed within 0.13 meV per atom in nine of ten, but about one magnetic run in fifty ended in another state."}, "notes": ["A learned potential took the relaxation's first steps, and DFT finished it. No distortion of lower symmetry was looked for, except any that an order of spins or orbitals brings, so the crystal may be unstable against one.", "The values with spin–orbit coupling rest on a further run, with no atom moved. All the others leave it out.", "The hull is built from a list of measured and predicted phases of these elements, in the same method. Most of those were relaxed by a learned potential and then loosely by DFT, which in a few left the potential's cell as it was.", "A label such as Te1 counts that element's sites, in the structure's order.", "Without spin–orbit coupling, a narrow gap in r²SCAN+rVV10 of a compound of Sb, Te, Hg or Tl can be too wide as well as too narrow.", "With spin–orbit coupling a gap in r²SCAN+rVV10 is usually too narrow, so it needn't be nearer the real one than the gap without."], "caution": "Some of these results are doubtful; see the notes after them.", "structure": {"cell": {"a": 6.727, "b": 11.659, "c": 11.711}, "sites": [["Sr", "4a", 0, 0, 0.25], ["Ga", "8l", 0.0012, 0.2582, 0], ["Te", "8k", 0.25, 0.25, 0.1739], ["Te", "8l", 0.2377, 0.9236, 0]], "relaxed_in": "r²SCAN+rVV10", "before_relaxation": {"source": "a measured one from the Crystallography Open Database", "space_group": "Cccm", "cell": {"a": 6.74, "b": 11.621, "c": 11.634}, "sites": [["Sr", "4a", 0, 0, 0.25], ["Ga", "8l", 0.0012, 0.2577, 0], ["Te", "8k", 0.25, 0.25, 0.1739], ["Te", "8l", 0.2404, 0.9233, 0]]}}, "values": {"formation_energy_eV_per_atom": -0.876, "energy_above_hull_meV_per_atom": 0, "cohesive_energy_eV_per_atom": 3.45, "band_gap_eV": 0.67, "gap_is_direct": false, "least_direct_gap_eV": 0.8, "density_g_per_cm3": 5.33, "volume_Å3_per_atom": 32.8, "magnetic_order": "none", "formation_energy_with_spin_orbit_eV_per_atom": -0.869, "band_gap_with_spin_orbit_eV": 0.5, "least_direct_gap_with_spin_orbit_eV": 0.75, "dimensions_of_bonding": 3, "is_polar": false, "nearest_neighbours_Å": {"Ga–Te": 2.62, "Sr–Te": 3.45}, "neighbours": {"Sr": "8 Te (4 at 3.45 and 4 at 3.48 Å)", "Ga": "4 Te (1 at 2.62, 2 at 2.64 and 1 at 2.66 Å) [GaTe₄ tetrahedron, angles 100 to 117°]", "Te1": "2 Ga at 2.64 Å (79° apart) and 2 Sr at 3.48 Å", "Te2": "2 Ga at 2.62 and 2.66 Å (80° apart) and 2 Sr at 3.45 Å"}, "shortest_distances_of_other_pairs_Å": {"Ga–Ga": 3.35}, "lowest_mixture_of_other_formulas": [{"formula": "Ga2Te3", "space_group": "Cc", "share_of_atoms": 0.714, "formation_energy_eV_per_atom": -0.382, "structure_is_from": "the Materials Project"}, {"formula": "SrTe", "space_group": "Fm-3m", "share_of_atoms": 0.286, "formation_energy_eV_per_atom": -2.04, "structure_is_from": "the Materials Project"}], "energy_above_that_mixture_meV_per_atom": -20}, "measured": ["Measured at an unlisted temperature: a = 6.740 Å, b = 11.621 Å and c = 11.634 Å (Revue de Chimie Minerale 19, 263, 1982; COD 1536651). The relaxed volume is 0.8% larger. In the measured cell, the relaxed fractional coordinates put every atom within 0.02 Å of its measured place.", "Measured on SrGa2Te4 (I4/mcm): band gap 0.93 eV (powder, 295 K, diffuse reflectance).", "Measured: volume 32.54 Å³/atom (diffraction)."], "notes_on_the_results": {"notes": ["With a gap as narrow as this crystal's, r²SCAN+rVV10 can put the wrong valley lowest, as it does in Ge.", "Through its 8 Te, Sr shares edges with 2 Sr and 4 Ga, and corners with 4 Sr and 8 Ga. Through its 4 Te, Ga shares edges with 2 Sr and 2 Ga, and corners with 4 Sr.", "The formation energy is relative to fcc Sr (ferromagnetic in r²SCAN+rVV10, unlike the real metal; the moments lower that metal by about 8 meV per Sr atom), α-Ga and trigonal Te.", "Learned potentials relaxed some other structures of this formula and put them higher, and DFT didn't calculate them, so one may still be lower. The nearest is in space group I422, and is estimated to lie about 10 meV per atom higher.", "The relaxed crystal is itself among the listed phases, one from the Materials Project, and the Materials Project or the COD lists a sample in its space group.", "No moments survive from a start with parallel spins.", "The band gap is indirect, from the zone-boundary point k = (0, 0, 0.5) to the zone-boundary point k = (0, 1, 0). The least direct gap lies at the zone-boundary point k = (0, 1, 0). Here k is in the reciprocal axes of the conventional cell."]}, "run_times": {"relaxation_and_ground_state": ["r²SCAN+rVV10 single point, 3 runs (14 atoms): from 12 s (32 k-points) to 16 s (108 k-points) on 4 vCPUs, summing to 43 s.", "r²SCAN+rVV10 relaxation (14 atoms, 48 k-points, 5 steps): 20 s on 4 vCPUs (Intel Xeon 6975P-C).", "r²SCAN+rVV10 single point with band energies (14 atoms, 48 k-points, bands at 56 k-points): 15 s on 16 vCPUs (AMD EPYC).", "r²SCAN+rVV10 single point with band energies (14 atoms, 48 k-points, bands at 21 k-points): 24 s on 4 vCPUs (Intel Xeon).", "r²SCAN+rVV10+SOC single point with band energies (14 atoms, 32 k-points, bands at 11 k-points): 42 s on 4 vCPUs (Intel Xeon 6975P-C).", "r²SCAN+rVV10+SOC single point with band energies (14 atoms, 32 k-points, with a search for the band edges over many further k-points): 20 s on 16 vCPUs (AMD EPYC).", "Together these used 18 vCPU-minutes."]}}